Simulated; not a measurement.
{"material": "amorphous Al₂Hf₂O₇ on monolayer MoTe₂", "family": "amorphous insulators on monolayer channels", "design": {"channel": "MoTe2", "host": "Al", "guest": "Hf", "share": 0.5, "nitrogen": 0}, "what": "one periodic stack of amorphous Al₂Hf₂O₇ and monolayer MoTe₂, with two interfaces", "formula": "Al28Hf28Mo12H8O102Te24", "method": "A stack is periodic, with one perfect trigonal prismatic sheet of 12 formula units between the two faces of a film of the insulator. The film was melted and quenched alone by the learned potential PET-MAD, with every mass set to 25 u, and four hydrogens on each face, which extra anions balance (two H₂O in an oxide). Restraints kept it within 21 Å, the anions apart, and each hydrogen on an anion near its face. That potential, with D3's dispersion, laid the sheet on the film and set the stack's height. Then r²SCAN+rVV10 relaxed its atoms for up to about eight steps at Γ, and r²SCAN at one other k-point lined up the sheet and the film's middle by the potentials at their atoms. The insulator's edges are medians over 6 cells of the glass alone, which PET-MAD quenched and r²SCAN relaxed. They are from PBE0 with 1/ε∞ of exact exchange, in one snapshot of PET-MAD's zero-point and 300 K vibrations. The sheet is cut from the 2H crystal, as r²SCAN+rVV10 relaxes that. Its edges are the free sheet's in HSE06, each moved as spin–orbit coupling moves r²SCAN's. The code is our DFT code, but for the crystal, the spin–orbit shifts and the glass's ε∞, which are VASP's.", "check_against_measurements": {"summary": "This method failed its check, against 20 barriers for holes by photoemission on MoS₂ and WS₂ of one or more layers. A change of insulator was 1.31 eV off (root mean square), where 0.5 was allowed and predicting no change gives 1.28. The values were 1.0 eV off, and the worst, one each of TiO₂ and ZnO, 2.5 eV. Three changes of channel on silica were 0.95 eV off, against 0.57. Six conduction edges by internal photoemission were from 0.4 eV too low to 1.4 eV too high. These figures are from before hydrogen was tethered to the anions in the melt. The channel's gap, which the barrier for electrons subtracts, is unchecked, as are the density, the permittivity and the bonds.", "properties": {}}, "caveats": ["The barriers rest on the dipoles of the film's faces, which the potential and the assumed amount of hydrogen set, and the standard errors leave that out. The potential feels no long-range field, and nothing keeps a film unpolarised. So a stack's barriers are for the film's middle, between faces whose own can differ by 2 eV. An insulator that is grown on a sheet may meet it quite differently, and its screening of the sheet's gap isn't included.", "A stack has a gap if r²SCAN gives it over 0.3 eV at its one k-point. The others are averaged in, and the mean is unsound if they are the majority.", "By our own rule, a cell is partly crystallised if its cations' strongest Bragg peak is over half a perfect crystal's. Glassy ones have 0.15 to 0.4 of it, and some lie between.", "The hybrid's gaps of these glasses can miss those of real films by about 2 eV either way. Silica's is 9.9 eV against a measured 8.9 (Afanas'ev and Stesmans, 2000).", "The quick quench leaves defects in some films, such as molecules of water, or silicon with under four anions."], "this_stack": {"electron_barrier_ev": 1.763, "hole_barrier_ev": 3.507, "r2scan_gap_at_one_k_point_ev": 1.513}, "mean_of_all_stacks": {"electron_barrier_ev": 1.76, "hole_barrier_ev": 3.509, "percent_with_a_gap": 100.0}, "partly_crystallised": false, "strongest_bragg_peak_of_the_cations": 0.143, "closest_pair_across_without_hydrogen": {"atoms": "Te–O", "angstrom": 3.03}, "hydrogens_on_no_anion": 0, "oxygens_with_two_or_more_hydrogens": 0, "quench_ps": 14.1, "structure_from_learned_potential": {"lattice_angstrom": [[12.271, 0.0, 0.0], [-6.135, 10.627, 0.0], [0.0, 0.0, 24.591]], "sites_fractional": [["Mo", 0.17, 0.6609, 0.0809], ["Te", 0.8371, 0.3295, 0.0065], ["Te", 0.8353, 0.3254, 0.1535], ["Mo", 0.3359, 0.9937, 0.0805], ["Te", 0.0004, 0.6587, 0.0092], ["Te", 0.003, 0.6607, 0.1542], ["Mo", 0.1709, 0.1609, 0.0814], ["Te", 0.8359, 0.8254, 0.0079], ["Te", 0.8375, 0.8298, 0.1546], ["Mo", 0.3361, 0.4944, 0.0813], ["Te", 0.0051, 0.1618, 0.0083], ["Te", 0.0025, 0.1615, 0.1524], ["Mo", 0.5024, 0.8274, 0.0802], ["Te", 0.1714, 0.496, 0.0068], ["Te", 0.1692, 0.4944, 0.1539], ["Mo", 0.5001, 0.3258, 0.0824], ["Te", 0.1685, 0.993, 0.0077], ["Te", 0.1703, 0.994, 0.1543], ["Mo", 0.6707, 0.6615, 0.0828], ["Te", 0.3362, 0.3273, 0.0082], ["Te", 0.335, 0.3282, 0.1553], ["Mo", 0.8361, 0.9938, 0.0799], ["Te", 0.506, 0.66, 0.0093], ["Te", 0.5026, 0.6621, 0.1546], ["Mo", 0.6691, 0.1624, 0.0786], ["Te", 0.3356, 0.8269, 0.0071], ["Te", 0.3367, 0.8278, 0.1537], ["Mo", 0.8347, 0.4923, 0.0821], ["Te", 0.5006, 0.1616, 0.007], ["Te", 0.5027, 0.1595, 0.1536], ["Mo", 0.0028, 0.8278, 0.0814], ["Te", 0.6664, 0.4913, 0.0107], ["Te", 0.6682, 0.4931, 0.1554], ["Mo", 0.0035, 0.3294, 0.0801], ["Te", 0.6691, 0.993, 0.0064], ["Te", 0.6694, 0.9972, 0.1508], ["O", 0.0946, 0.3314, 0.4983], ["O", 0.2913, 0.5656, 0.6351], ["Hf", 0.2458, 0.8857, 0.5754], ["O", 0.0466, 0.4558, 0.6018], ["Hf", 0.7664, 0.1102, 0.6396], ["O", 0.586, 0.4966, 0.5262], ["Al", 0.4399, 0.9128, 0.8243], ["O", 0.9932, 0.3136, 0.4055], ["O", 0.9117, 0.826, 0.6096], ["Hf", 0.2571, 0.5792, 0.853], ["O", 0.6255, 0.9162, 0.3678], ["Al", 0.1406, 0.4403, 0.4372], ["O", 0.8982, 0.4089, 0.7294], ["Al", 0.1129, 0.8013, 0.4477], ["Al", 0.1658, 0.9329, 0.7542], ["O", 0.6674, 0.3154, 0.3276], ["Al", 0.7271, 0.4928, 0.8616], ["O", 0.5291, 0.9522, 0.4748], ["O", 0.2714, 0.8097, 0.456], ["O", 0.1812, 0.856, 0.6545], ["O", 0.0158, 0.6323, 0.4379], ["Hf", 0.4782, 0.1505, 0.3347], ["Hf", 0.6147, 0.4325, 0.3689], ["O", 0.325, 0.6138, 0.7808], ["Hf", 0.5024, 0.319, 0.491], ["O", 0.4967, 0.7022, 0.4472], ["Hf", 0.8261, 0.3182, 0.3534], ["O", 0.4056, 0.8695, 0.7536], ["O", 0.2422, 0.3946, 0.3986], ["Hf", 0.7025, 0.3248, 0.6942], ["O", 0.5741, 0.8214, 0.5433], ["O", 0.3729, 0.0202, 0.5184], ["O", 0.8206, 0.3075, 0.6337], ["O", 0.4642, 0.0201, 0.3897], ["Al", 0.7488, 0.2589, 0.4802], ["O", 0.288, 0.2274, 0.6641], ["O", 0.7247, 0.7012, 0.7466], ["O", 0.2128, 0.5663, 0.486], ["O", 0.724, 0.8303, 0.8651], ["Hf", 0.4581, 0.0063, 0.6898], ["O", 0.3816, 0.2546, 0.8007], ["Hf", 0.6159, 0.6801, 0.5073], ["Hf", 0.2475, 0.3192, 0.7851], ["O", 0.7459, 0.163, 0.8328], ["O", 0.8195, 0.7982, 0.5151], ["O", 0.6251, 0.6661, 0.5971], ["Al", 0.634, 0.2176, 0.835], ["O", 0.4004, 0.0191, 0.616], ["Hf", 0.5866, 0.7221, 0.3747], ["Al", 0.2697, 0.5091, 0.3424], ["O", 0.6769, 0.3389, 0.8805], ["O", 0.1169, 0.7759, 0.7772], ["Al", 0.7323, 0.8152, 0.7929], ["Hf", 0.8595, 0.8835, 0.4373], ["O", 0.3141, 0.7713, 0.5642], ["O", 0.5549, 0.0799, 0.2838], ["O", 0.3091, 0.2336, 0.4758], ["O", 0.9329, 0.2045, 0.691], ["O", 0.2309, 0.9952, 0.4368], ["O", 0.1849, 0.3808, 0.7169], ["O", 0.1799, 0.5625, 0.3795], ["Hf", 0.9591, 0.0589, 0.7222], ["O", 0.4307, 0.4427, 0.7449], ["O", 0.1683, 0.3832, 0.2997], ["Al", 0.3639, 0.1043, 0.8025], ["O", 0.0008, 0.8533, 0.4179], ["Hf", 0.8841, 0.4795, 0.582], ["O", 0.9865, 0.6603, 0.6038], ["O", 0.724, 0.4547, 0.6173], ["O", 0.3287, 0.0358, 0.7355], ["O", 0.3009, 0.8047, 0.8571], ["O", 0.215, 0.9844, 0.8247], ["O", 0.0969, 0.1583, 0.7749], ["Al", 0.1705, 0.8254, 0.8477], ["Hf", 0.3267, 0.6929, 0.7128], ["O", 0.5231, 0.215, 0.673], ["Hf", 0.3345, 0.292, 0.3948], ["O", 0.7207, 0.1832, 0.4135], ["O", 0.6532, 0.4563, 0.7173], ["O", 0.472, 0.6334, 0.6896], ["O", 0.8064, 0.1695, 0.5092], ["O", 0.4511, 0.8341, 0.6584], ["O", 0.9039, 0.637, 0.7157], ["O", 0.2096, 0.3303, 0.5986], ["O", 0.9805, 0.0699, 0.289], ["Hf", 0.0078, 0.5808, 0.7722], ["O", 0.0868, 0.5562, 0.8361], ["Al", 0.8687, 0.5311, 0.4651], ["Hf", 0.0253, 0.3951, 0.682], ["O", 0.7875, 0.6201, 0.9064], ["O", 0.4999, 0.4452, 0.4256], ["Al", 0.5329, 0.3727, 0.7713], ["Al", 0.377, 0.9751, 0.4514], ["O", 0.0877, 0.8305, 0.5195], ["Al", 0.1712, 0.166, 0.6119], ["O", 0.4277, 0.6165, 0.3355], ["O", 0.4197, 0.6656, 0.8933], ["Al", 0.433, 0.2601, 0.6354], ["Al", 0.7516, 0.0127, 0.8458], ["O", 0.0291, 0.0579, 0.4828], ["Hf", 0.1489, 0.9647, 0.3612], ["O", 0.7428, 0.4355, 0.4233], ["O", 0.6122, 0.2754, 0.7729], ["O", 0.1929, 0.071, 0.5655], ["O", 0.0319, 0.9249, 0.7225], ["O", 0.8633, 0.0909, 0.8956], ["O", 0.8465, 0.55, 0.81], ["O", 0.6255, 0.0685, 0.5805], ["O", 0.8474, 0.5951, 0.5242], ["O", 0.4851, 0.4252, 0.6345], ["Hf", 0.7918, 0.9955, 0.3234], ["Hf", 0.3782, 0.7408, 0.4926], ["O", 0.5783, 0.9209, 0.8502], ["O", 0.7661, 0.9708, 0.469], ["Hf", 0.4816, 0.7137, 0.6101], ["Hf", 0.0559, 0.2331, 0.3417], ["O", 0.8677, 0.1991, 0.3148], ["Hf", 0.999, 0.7764, 0.6657], ["O", 0.0611, 0.7796, 0.8977], ["O", 0.6923, 0.9032, 0.2591], ["O", 0.6482, 0.1094, 0.6973], ["O", 0.4465, 0.316, 0.3287], ["Al", 0.8752, 0.949, 0.614], ["O", 0.4788, 0.0758, 0.8335], ["Al", 0.7655, 0.583, 0.7572], ["O", 0.6976, 0.7022, 0.4337], ["Hf", 0.1956, 0.4687, 0.557], ["O", 0.2981, 0.0462, 0.3166], ["O", 0.655, 0.599, 0.3331], ["O", 0.1353, 0.7903, 0.3624], ["O", 0.872, 0.4087, 0.5038], ["O", 0.3965, 0.5958, 0.5443], ["Al", 0.0762, 0.6237, 0.3717], ["O", 0.1333, 0.586, 0.711], ["O", 0.9205, 0.0744, 0.3923], ["Al", 0.1826, 0.078, 0.4945], ["O", 0.5627, 0.7282, 0.7927], ["Hf", 0.333, 0.4303, 0.6652], ["Al", 0.9264, 0.7542, 0.5461], ["O", 0.7889, 0.8449, 0.3553], ["O", 0.2277, 0.4038, 0.8466], ["Al", 0.5093, 0.1162, 0.5604], ["O", 0.8067, 0.0183, 0.5763], ["O", 0.1641, 0.1489, 0.3667], ["O", 0.817, 0.9796, 0.7831], ["Al", 0.6008, 0.0151, 0.4112], ["O", 0.9457, 0.495, 0.3415], ["Al", 0.6232, 0.5176, 0.5977], ["O", 0.6078, 0.2315, 0.5071], ["O", 0.023, 0.0726, 0.6403], ["O", 0.4821, 0.236, 0.4138], ["O", 0.4625, 0.2408, 0.5684], ["Al", 0.5572, 0.7667, 0.8621], ["O", 0.7943, 0.9591, 0.6734], ["Al", 0.5448, 0.6111, 0.7478], ["Al", 0.6822, 0.9935, 0.5263], ["O", 0.6215, 0.5053, 0.8142], ["Hf", 0.9426, 0.1599, 0.4675], ["H", 0.6076, 0.8881, 0.2558], ["H", 0.7405, 0.6669, 0.3273], ["H", 0.6205, 0.133, 0.259], ["H", 0.9901, 0.0861, 0.2501], ["H", 0.9711, 0.7234, 0.8957], ["H", 0.7649, 0.6837, 0.8995], ["H", 0.8255, 0.2262, 0.848], ["H", 0.9105, 0.0504, 0.905]]}, "structure_after_r2scan": {"lattice_angstrom": [[12.271, 0.0, 0.0], [-6.135, 10.627, 0.0], [0.0, 0.0, 24.591]], "sites_fractional": [["Mo", 0.2063, 0.6595, 0.0871], ["Te", 0.8701, 0.3259, 0.0126], ["Te", 0.871, 0.3245, 0.1617], ["Mo", 0.3687, 0.9876, 0.088], ["Te", 0.0357, 0.6565, 0.0148], ["Te", 0.0379, 0.6586, 0.1601], ["Mo", 0.2083, 0.1588, 0.0871], ["Te", 0.8704, 0.8235, 0.0134], ["Te", 0.8716, 0.8258, 0.1613], ["Mo", 0.3687, 0.4883, 0.0867], ["Te", 0.039, 0.1585, 0.0147], ["Te", 0.0387, 0.1593, 0.1574], ["Mo", 0.5362, 0.8251, 0.0877], ["Te", 0.2039, 0.4927, 0.0132], ["Te", 0.2041, 0.492, 0.16], ["Mo", 0.534, 0.3245, 0.0893], ["Te", 0.2045, 0.99, 0.0137], ["Te", 0.2032, 0.9906, 0.1608], ["Mo", 0.7069, 0.6585, 0.0884], ["Te", 0.372, 0.3243, 0.0132], ["Te", 0.3685, 0.3249, 0.1621], ["Mo", 0.8695, 0.9888, 0.0865], ["Te", 0.54, 0.6581, 0.0153], ["Te", 0.5358, 0.6555, 0.1598], ["Mo", 0.7069, 0.1608, 0.0869], ["Te", 0.3714, 0.8252, 0.0134], ["Te", 0.3705, 0.8234, 0.1618], ["Mo", 0.8691, 0.4882, 0.0884], ["Te", 0.5357, 0.158, 0.0154], ["Te", 0.5367, 0.1565, 0.1601], ["Mo", 0.0364, 0.8257, 0.0872], ["Te", 0.7011, 0.4875, 0.0167], ["Te", 0.7037, 0.4908, 0.1621], ["Mo", 0.0359, 0.3274, 0.0866], ["Te", 0.7024, 0.9908, 0.0139], ["Te", 0.7062, 0.9943, 0.1592], ["O", 0.0846, 0.3303, 0.4987], ["O", 0.293, 0.5661, 0.6315], ["Hf", 0.2291, 0.8855, 0.5773], ["O", 0.0467, 0.4583, 0.5997], ["Hf", 0.7681, 0.1161, 0.6383], ["O", 0.5828, 0.5009, 0.5262], ["Al", 0.435, 0.9132, 0.8216], ["O", 0.9886, 0.3001, 0.4056], ["O", 0.904, 0.8272, 0.605], ["Hf", 0.2541, 0.5861, 0.8522], ["O", 0.6233, 0.9278, 0.3698], ["Al", 0.1268, 0.4368, 0.4374], ["O", 0.8956, 0.4057, 0.7287], ["Al", 0.1009, 0.8018, 0.4429], ["Al", 0.1731, 0.9275, 0.7381], ["O", 0.6501, 0.3397, 0.3307], ["Al", 0.7243, 0.4916, 0.8605], ["O", 0.5213, 0.9575, 0.4749], ["O", 0.2602, 0.8089, 0.4517], ["O", 0.1713, 0.8677, 0.6625], ["O", 0.9933, 0.6324, 0.4361], ["Hf", 0.472, 0.1678, 0.3399], ["Hf", 0.5984, 0.4541, 0.3705], ["O", 0.3235, 0.622, 0.78], ["Hf", 0.5009, 0.3239, 0.4902], ["O", 0.4815, 0.7085, 0.4424], ["Hf", 0.7909, 0.2979, 0.3416], ["O", 0.4062, 0.8729, 0.7502], ["O", 0.2384, 0.4052, 0.4007], ["Hf", 0.7036, 0.3296, 0.6925], ["O", 0.5659, 0.8225, 0.5408], ["O", 0.3567, 0.015, 0.5177], ["O", 0.8237, 0.3144, 0.6319], ["O", 0.4566, 0.0269, 0.3901], ["Al", 0.742, 0.2623, 0.4799], ["O", 0.289, 0.2297, 0.6629], ["O", 0.7215, 0.7023, 0.7462], ["O", 0.2028, 0.5657, 0.4854], ["O", 0.7207, 0.8384, 0.8666], ["Hf", 0.4645, 0.0084, 0.6854], ["O", 0.3766, 0.254, 0.7981], ["Hf", 0.5955, 0.674, 0.5014], ["Hf", 0.2441, 0.3218, 0.784], ["O", 0.7397, 0.1603, 0.8278], ["O", 0.801, 0.7913, 0.5079], ["O", 0.6209, 0.67, 0.5955], ["Al", 0.6276, 0.2143, 0.8316], ["O", 0.3887, 0.0145, 0.6146], ["Hf", 0.5684, 0.7315, 0.3666], ["Al", 0.2507, 0.5074, 0.3426], ["O", 0.6707, 0.3361, 0.8764], ["O", 0.1157, 0.7712, 0.7689], ["Al", 0.7286, 0.8128, 0.7952], ["Hf", 0.8423, 0.8806, 0.431], ["O", 0.2969, 0.7726, 0.5619], ["O", 0.6079, 0.1242, 0.304], ["O", 0.2985, 0.2299, 0.4784], ["O", 0.9332, 0.2053, 0.689], ["O", 0.2201, 0.9937, 0.4335], ["O", 0.1862, 0.385, 0.7154], ["O", 0.1542, 0.554, 0.3794], ["Hf", 0.955, 0.0547, 0.7226], ["O", 0.428, 0.4442, 0.7436], ["O", 0.1532, 0.3779, 0.3012], ["Al", 0.3591, 0.1034, 0.7966], ["O", 0.9893, 0.8577, 0.4143], ["Hf", 0.8918, 0.4922, 0.5813], ["O", 0.0081, 0.6714, 0.6054], ["O", 0.7316, 0.4677, 0.6168], ["O", 0.3398, 0.0448, 0.7285], ["O", 0.2927, 0.8032, 0.8517], ["O", 0.2098, 0.9801, 0.8124], ["O", 0.0917, 0.1632, 0.7728], ["Al", 0.1629, 0.8264, 0.8394], ["Hf", 0.3235, 0.6942, 0.711], ["O", 0.5317, 0.2178, 0.6643], ["Hf", 0.3165, 0.2941, 0.3998], ["O", 0.7127, 0.1955, 0.411], ["O", 0.6472, 0.4554, 0.7157], ["O", 0.4682, 0.6366, 0.69], ["O", 0.7964, 0.1701, 0.507], ["O", 0.4473, 0.8345, 0.6548], ["O", 0.8928, 0.6299, 0.7124], ["O", 0.2078, 0.3296, 0.5972], ["O", 0.9681, 0.0532, 0.2892], ["Hf", 0.0037, 0.5791, 0.7699], ["O", 0.0812, 0.5558, 0.834], ["Al", 0.8479, 0.5344, 0.4665], ["Hf", 0.0221, 0.3944, 0.6801], ["O", 0.7847, 0.6144, 0.9069], ["O", 0.48, 0.448, 0.4299], ["Al", 0.5283, 0.3719, 0.77], ["Al", 0.3634, 0.9755, 0.45], ["O", 0.0788, 0.8401, 0.5148], ["Al", 0.1693, 0.166, 0.6116], ["O", 0.405, 0.6224, 0.3332], ["O", 0.4133, 0.6695, 0.8949], ["Al", 0.4339, 0.2636, 0.6335], ["Al", 0.7484, 0.0128, 0.8455], ["O", 0.0225, 0.0571, 0.4822], ["Hf", 0.1386, 0.9669, 0.3581], ["O", 0.7031, 0.4486, 0.4347], ["O", 0.6054, 0.2726, 0.7691], ["O", 0.1841, 0.0627, 0.5668], ["O", 0.0238, 0.9225, 0.7202], ["O", 0.8634, 0.1039, 0.8923], ["O", 0.8438, 0.5516, 0.8083], ["O", 0.617, 0.0683, 0.581], ["O", 0.8522, 0.6072, 0.528], ["O", 0.4865, 0.4286, 0.6331], ["Hf", 0.7763, 0.9883, 0.3183], ["Hf", 0.366, 0.7439, 0.4909], ["O", 0.5727, 0.9213, 0.8483], ["O", 0.7579, 0.9714, 0.4684], ["Hf", 0.4807, 0.7142, 0.6083], ["Hf", 0.039, 0.2241, 0.3393], ["O", 0.8589, 0.1895, 0.3101], ["Hf", 0.9831, 0.7722, 0.6641], ["O", 0.0523, 0.7832, 0.8886], ["O", 0.6388, 0.8412, 0.2756], ["O", 0.653, 0.1135, 0.6965], ["O", 0.4303, 0.3258, 0.3339], ["Al", 0.8719, 0.9537, 0.6129], ["O", 0.472, 0.0748, 0.8301], ["Al", 0.7593, 0.5814, 0.7565], ["O", 0.675, 0.6998, 0.4266], ["Hf", 0.1929, 0.4682, 0.5553], ["O", 0.2956, 0.0541, 0.3174], ["O", 0.6327, 0.6069, 0.3258], ["O", 0.1172, 0.7848, 0.3605], ["O", 0.8597, 0.4137, 0.5023], ["O", 0.3946, 0.5994, 0.54], ["Al", 0.0501, 0.614, 0.3708], ["O", 0.1302, 0.5823, 0.7085], ["O", 0.9012, 0.0643, 0.3897], ["Al", 0.1736, 0.0713, 0.4951], ["O", 0.5595, 0.7221, 0.796], ["Hf", 0.3323, 0.4318, 0.6639], ["Al", 0.9175, 0.7694, 0.5391], ["O", 0.7797, 0.843, 0.3506], ["O", 0.2261, 0.4104, 0.844], ["Al", 0.4972, 0.1121, 0.5588], ["O", 0.8043, 0.0222, 0.574], ["O", 0.152, 0.1481, 0.3676], ["O", 0.8129, 0.9761, 0.7824], ["Al", 0.593, 0.0231, 0.4117], ["O", 0.9155, 0.4763, 0.3457], ["Al", 0.6251, 0.5252, 0.5968], ["O", 0.597, 0.226, 0.5052], ["O", 0.0198, 0.0739, 0.6392], ["O", 0.4647, 0.2334, 0.415], ["O", 0.4534, 0.2398, 0.5659], ["Al", 0.5525, 0.769, 0.8641], ["O", 0.7899, 0.9614, 0.6715], ["Al", 0.5412, 0.6121, 0.7476], ["Al", 0.6742, 0.9944, 0.5257], ["O", 0.6192, 0.5046, 0.8124], ["Hf", 0.9327, 0.1548, 0.4663], ["H", 0.569, 0.8349, 0.2552], ["H", 0.7162, 0.6781, 0.3185], ["H", 0.6156, 0.1309, 0.2647], ["H", 0.989, 0.0708, 0.2507], ["H", 0.9674, 0.7145, 0.8927], ["H", 0.772, 0.6855, 0.9034], ["H", 0.821, 0.225, 0.8411], ["H", 0.918, 0.0747, 0.9054]]}, "definitions": "The barrier for holes is the channel's valence edge less the insulator's, and that for electrons is the insulator's conduction edge less the channel's. By our own rule, the glass's valence edge passes over one filled level for every 20 anions, which in oxides usually puts it 0.2 to 0.7 eV under the highest, and with nitrogen can put it further. Its conduction edge passes over up to as many empty levels that are spread over fewer than ten atoms.", "run_times": ["r²SCAN and HSE06 on the channel in our DFT code, 2 runs (3 to 12 atoms): 17 to 235 s each on 16 vCPUs (AMD EPYC, Intel Xeon).", "melt, quench and vibrations of the glass with PET-MAD, 6 runs (110 atoms): 1,183 to 3,055 s each on 4 vCPUs (AMD EPYC, Intel Xeon).", "r²SCAN relaxation of the glass in our DFT code, 6 runs (110 atoms): 103 to 421 s each on 16 vCPUs (AMD EPYC, Intel Xeon).", "levels of the glass in our DFT code, once with HSE06 and twice with dielectric-dependent PBE0, 6 runs (110 atoms): 289 to 497 s each on 16 vCPUs (AMD EPYC).", "melt and quench of the film with PET-MAD, 16 runs (166 atoms): 999 to 2,696 s each on 4 vCPUs (AMD EPYC, Intel Xeon).", "relaxation of the sheet on the film with PET-MAD and D3, 16 runs (202 atoms): 389 to 1,817 s each on 4 vCPUs (AMD EPYC, Intel Xeon).", "r²SCAN+rVV10 relaxation of the stack in our DFT code, 16 runs (202 atoms): 135 to 577 s each on 16 vCPUs (AMD EPYC, Intel Xeon)."]}